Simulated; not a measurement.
{"material": "amorphous SiO₂/largely crystalline HfO₂ with an oxide layer of Zr, at 10.9×10¹⁴ cations/cm²", "family": "thinner and thicker dipole layers between amorphous silica and largely crystalline hafnia", "design": {"dopant": "Zr", "codopant": null, "share": 50, "cations": 12}, "added_cations_1e14_per_cm2": {"Zr": 10.88}, "method": "Learned potentials made this structure. NEP89 quenched the two films, and PET-MAD relaxed them, and then, with every mass set to 25 u, melted the middle of the stack at 5000 K, held it at 3200 K for 4.5 ps, cooled it to 1400 K in 9 ps and then to 100 K, and relaxed it. r²SCAN at 500 eV (PAW, Γ point, dipole correction) then relaxed it for up to 12 steps, towards 0.12 eV/Å. Atoms tagged 0 stayed where the potentials put them, and those tagged 2 moved as one body. The undoped stacks' and crystalline oxides' values were calculated beforehand in the DFT code, with the same PAW files. A threshold shift is the vacuum step of a blank, which is the same stack with a layer of HfO₂, less this stack's. The blank's layer has as many cations as this one. What HSE06 adds to the blank is taken from a blank with eight. No cell was tested for whether bonds still join the silica to the hafnia.", "check_against_measurements": "At this dose the method failed its check. With La, Al and Y, mean shifts from the blank were 0.37 V off, where predicting no shift gives 0.29, though the three came out in the measured order. From the stack with no layer, which wasn't the check's zero, they were 0.20 V off. The measured values were interpolated or scaled from other doses, and the other elements and quantities are unchecked at this one. No measured shift was compared for Zr.", "limits": "There is no silicon channel, gate metal or fixed charge, and the layer was put at the interface by hand. The potentials have no explicit long-range electrostatics. PET-MAD's energies favour large dipoles more than r²SCAN's do, so it probably exaggerates differences between layers. The slab's free faces can set its gap. The melt's height is fixed by an assumed volume for each oxide, which the added thickness mostly repeats.", "note": "This is one small glass. Its step scatters from glass to glass by 0.6 to 1.2 V, depending on the layer, so only the mean of many is a prediction. A state's shares are as the DFT code divides it among the atoms, and another division would give other shares.", "zero_of_the_shifts": "The blank only adds HfO₂ to HfO₂, which should shift nothing, yet its vacuum step lies 0.41 ± 0.05 V from that of the stack with no layer, for an unknown cause. So the zero of these shifts is unsure by about that much, and those from the blank were mostly more negative than the measured ones. This layer's mean shift is negative from the blank and positive from the stack with no layer, so the calculation doesn't show which way it moves a threshold.", "threshold_shift_of_all_cells_V": {"mean": -0.118, "standard_error": 0.066, "cells": 128, "mean_from_the_stack_with_no_layer": 0.292}, "r2SCAN": {"vacuum_step_hafnia_less_silica_eV": -0.866, "slab_gap_eV": 4.001, "highest_filled_state_shares": {"O": 0.95, "Si": 0.0, "Hf": 0.04, "Zr": 0.0}, "lowest_empty_state_shares": {"O": 0.33, "Si": 0.01, "Hf": 0.07, "Zr": 0.6}, "threshold_shift_V": -0.491, "largest_force_left_eV_per_angstrom": 0.049, "dopants": {"Zr": {"effective_coordination_number": 5.9, "oxygen_bond_angstrom": 2.124, "share_of_its_oxygens_on_Si": 0.17, "share_of_its_oxygens_on_Hf": 0.73}}, "Si_O_Si_bridges": 44, "oxygens_on_one_Si": 8, "O_O_bonds": 0}, "structure_from_the_learned_potentials": {"cell_angstrom": [10.5, 10.5, 30.0], "elements": "O Si O Si O O O Si Si Si Si O O O O O O O Si O O O O O O O O Si Si O O O Si Si Si Si O O O O O Si O Si Si O O Si O O O Si Si Si O O Si O O O O O O O O O O Si Si O O Si O O O O Hf O Hf O Hf O O O O O O O Hf O O O O Hf O Hf Hf Hf Hf Hf O O O O O O O O Hf Hf O O O O O O O O Hf Hf O O Hf O Hf O O Hf O Hf O Hf O O Hf O Hf O Hf Hf O Hf O O O Zr O Zr O O O Zr O Zr O O O Zr O Zr Zr O O Zr Zr Zr O O Zr O O O O Zr O O O O O O", "tags": "111000110111011110001100110111010010110011110001111000000001000001000001122112111111121221121221221122221211112111222112122222222112112122121122111111111111111111111111111111111111", "positions_angstrom": [[8.163, 6.127, 12.344], [3.5, 1.542, 12.329], [5.139, 1.84, 12.157], [8.991, 2.382, 6.254], [5.299, 9.043, 7.154], [9.316, 6.219, 5.168], [1.259, 1.558, 15.009], [8.734, 0.299, 11.464], [4.609, 7.704, 7.737], [0.486, 4.855, 10.328], [6.563, 2.363, 11.573], [1.834, 10.026, 9.916], [9.418, 9.768, 7.516], [2.963, 2.748, 13.318], [7.245, 5.395, 9.846], [1.738, 4.174, 9.481], [4.08, 5.287, 9.624], [3.86, 3.095, 8.042], [1.38, 1.75, 6.614], [6.755, 5.609, 5.161], [8.376, 3.054, 16.894], [4.896, 7.717, 9.317], [10.026, 8.776, 5.168], [5.055, 3.831, 5.902], [2.333, 8.142, 15.544], [8.592, 0.667, 9.867], [8.08, 2.36, 7.608], [4.477, 6.644, 10.445], [1.963, 7.11, 11.986], [10.268, 4.033, 11.563], [10.437, 7.407, 7.366], [8.4, 9.363, 12.172], [5.292, 5.45, 5.835], [2.692, 6.386, 6.186], [2.622, 0.822, 9.356], [8.342, 5.941, 8.794], [5.228, 1.185, 19.272], [9.794, 5.447, 9.385], [0.071, 2.704, 6.527], [8.96, 0.892, 5.55], [6.928, 3.906, 12.091], [2.259, 2.894, 14.793], [1.124, 6.151, 11.04], [0.634, 9.54, 10.834], [9.948, 10.167, 6.018], [8.339, 5.241, 7.354], [8.464, 3.611, 5.336], [7.557, 1.482, 8.908], [6.679, 2.406, 9.946], [10.381, 0.286, 11.576], [7.771, 1.426, 12.168], [4.161, 2.634, 6.52], [5.199, 0.071, 7.669], [8.218, 5.172, 5.734], [0.951, 0.298, 6.015], [2.693, 2.35, 5.848], [10.4, 7.28, 5.735], [2.547, 5.174, 7.279], [3.906, 0.121, 8.647], [10.198, 8.679, 9.827], [8.208, 7.57, 8.635], [5.4, 6.366, 7.202], [3.919, 6.022, 5.151], [6.625, 0.3, 8.376], [1.715, 1.569, 8.177], [2.984, 1.636, 10.747], [4.995, 1.237, 6.542], [9.597, 8.398, 8.366], [3.162, 4.442, 8.606], [3.12, 7.67, 7.08], [1.366, 6.71, 5.334], [6.991, 5.456, 11.447], [5.314, 4.585, 19.201], [1.792, 9.85, 24.844], [1.793, 6.352, 24.849], [0.024, 6.347, 21.275], [3.85, 4.659, 20.698], [1.79, 2.85, 24.845], [6.64, 2.834, 19.587], [2.731, 2.833, 20.871], [3.866, 1.132, 20.776], [5.333, 2.862, 21.18], [5.421, 6.242, 21.157], [7.77, 1.178, 19.175], [0.164, 1.129, 19.263], [4.197, 4.603, 22.835], [0.038, 4.692, 19.19], [9.447, 4.608, 22.834], [2.943, 8.101, 24.42], [8.851, 0.108, 15.973], [8.171, 6.611, 20.406], [9.45, 8.1, 22.836], [3.003, 5.963, 16.467], [2.939, 1.101, 24.417], [6.718, 1.103, 23.032], [4.234, 4.573, 17.267], [0.357, 9.85, 23.315], [5.608, 6.352, 23.319], [3.991, 8.095, 20.641], [9.555, 8.074, 20.72], [9.444, 1.107, 22.832], [1.472, 4.603, 23.03], [9.483, 9.854, 24.783], [9.481, 2.855, 24.785], [0.356, 3.094, 17.311], [9.485, 6.352, 24.791], [7.938, 4.964, 14.893], [0.771, 10.057, 16.983], [1.451, 6.243, 15.187], [1.279, 2.933, 19.277], [6.722, 4.604, 23.029], [10.239, 6.212, 13.83], [0.091, 2.942, 21.086], [5.511, 10.022, 17.502], [4.193, 1.102, 22.835], [7.044, 6.352, 24.848], [4.234, 9.853, 24.793], [2.884, 4.129, 18.73], [9.919, 1.809, 16.028], [8.189, 1.103, 24.417], [0.183, 9.841, 21.132], [4.234, 6.35, 24.788], [8.193, 8.101, 24.419], [1.477, 8.102, 23.029], [2.94, 4.6, 24.419], [7.041, 2.854, 24.846], [6.724, 8.101, 23.031], [5.604, 2.853, 23.319], [7.043, 9.851, 24.846], [6.587, 9.957, 19.392], [10.406, 8.447, 18.861], [5.605, 9.851, 23.32], [2.805, 9.877, 20.733], [5.58, 8.19, 15.553], [0.354, 2.853, 23.316], [5.37, 9.954, 21.155], [8.191, 4.603, 24.418], [1.468, 1.102, 23.028], [9.219, 1.074, 20.694], [0.356, 6.353, 23.319], [2.71, 1.197, 18.7], [9.271, 4.657, 20.779], [4.199, 8.108, 22.838], [4.231, 2.852, 24.787], [3.338, 2.869, 16.052], [9.24, 7.99, 13.446], [5.548, 4.677, 15.569], [9.764, 8.708, 16.83], [7.819, 6.209, 17.424], [5.583, 6.245, 11.57], [9.13, 2.726, 14.43], [9.443, 4.8, 17.525], [5.656, 8.103, 19.411], [6.538, 6.267, 19.271], [5.655, 2.856, 17.387], [1.302, 4.205, 14.8], [8.081, 2.839, 21.045], [1.942, 10.019, 14.819], [2.33, 6.596, 13.429], [4.291, 1.216, 17.305], [3.875, 8.063, 16.834], [2.945, 6.414, 20.597], [8.094, 8.039, 15.094], [9.343, 4.491, 13.336], [6.893, 9.809, 16.009], [1.389, 9.918, 19.141], [1.023, 8.497, 12.054], [7.935, 4.435, 19.137], [6.882, 3.098, 15.594], [7.872, 9.062, 17.727], [3.32, 7.443, 11.203], [3.448, 10.308, 16.094], [8.175, 9.659, 20.648], [6.702, 6.409, 15.799], [6.266, 1.164, 15.403], [10.409, 6.507, 16.604], [3.036, 8.553, 18.6], [2.995, 0.199, 13.125], [5.248, 6.441, 17.453], [0.058, 8.923, 14.631]]}, "structure_after_r2SCAN": {"cell_angstrom": [10.5, 10.5, 30.0], "elements": "O Si O Si O O O Si Si Si Si O O O O O O O Si O O O O O O O O Si Si O O O Si Si Si Si O O O O O Si O Si Si O O Si O O O Si Si Si O O Si O O O O O O O O O O Si Si O O Si O O O O Hf O Hf O Hf O O O O O O O Hf O O O O Hf O Hf Hf Hf Hf Hf O O O O O O O O Hf Hf O O O O O O O O Hf Hf O O Hf O Hf O O Hf O Hf O Hf O O Hf O Hf O Hf Hf O Hf O O O Zr O Zr O O O Zr O Zr O O O Zr O Zr Zr O O Zr Zr Zr O O Zr O O O O Zr O O O O O O", "tags": "111000110111011110001100110111010010110011110001111000000001000001000001122112111111121221121221221122221211112111222112122222222112112122121122111111111111111111111111111111111111", "positions_angstrom": [[8.131, 6.153, 12.319], [3.466, 1.747, 12.124], [5.11, 1.896, 12.057], [8.991, 2.382, 6.254], [5.299, 9.043, 7.154], [9.316, 6.219, 5.168], [1.154, 1.875, 14.651], [8.705, 0.358, 11.345], [4.609, 7.704, 7.737], [0.516, 4.89, 10.253], [6.538, 2.403, 11.511], [1.855, 10.126, 9.937], [9.418, 9.768, 7.516], [2.897, 3.016, 12.98], [7.246, 5.387, 9.841], [1.743, 4.168, 9.441], [4.084, 5.306, 9.602], [3.86, 3.095, 8.042], [1.38, 1.75, 6.614], [6.755, 5.609, 5.161], [8.324, 3.186, 16.686], [5.015, 7.712, 9.285], [10.026, 8.776, 5.168], [5.055, 3.831, 5.902], [2.279, 8.473, 15.143], [8.671, 0.796, 9.777], [8.08, 2.36, 7.608], [4.5, 6.672, 10.397], [2.004, 7.176, 11.828], [10.333, 4.048, 11.474], [10.437, 7.407, 7.366], [8.271, 9.382, 11.828], [5.292, 5.45, 5.835], [2.692, 6.386, 6.186], [2.646, 0.875, 9.312], [8.342, 5.941, 8.794], [5.134, 1.544, 18.693], [9.798, 5.462, 9.346], [0.071, 2.704, 6.527], [8.96, 0.892, 5.55], [6.858, 3.926, 12.072], [2.124, 3.193, 14.409], [1.149, 6.224, 10.889], [0.643, 9.615, 10.794], [9.948, 10.167, 6.018], [8.339, 5.241, 7.354], [8.464, 3.611, 5.336], [7.537, 1.513, 8.876], [6.654, 2.445, 9.89], [10.342, 0.304, 11.582], [7.735, 1.447, 12.085], [4.161, 2.634, 6.52], [5.199, 0.071, 7.669], [8.218, 5.172, 5.734], [0.951, 0.298, 6.015], [2.693, 2.35, 5.848], [10.4, 7.28, 5.735], [2.547, 5.174, 7.279], [3.906, 0.121, 8.647], [10.231, 8.72, 9.799], [8.208, 7.57, 8.635], [5.4, 6.366, 7.202], [3.919, 6.022, 5.151], [6.625, 0.3, 8.376], [1.715, 1.569, 8.177], [3.024, 1.843, 10.55], [4.995, 1.237, 6.542], [9.597, 8.398, 8.366], [3.162, 4.442, 8.606], [3.12, 7.67, 7.08], [1.366, 6.71, 5.334], [6.968, 5.462, 11.438], [5.256, 4.988, 18.653], [1.747, 10.271, 24.254], [1.748, 6.773, 24.258], [-0.025, 6.768, 20.685], [3.788, 5.06, 20.137], [1.745, 3.27, 24.255], [6.581, 3.222, 18.991], [2.663, 3.253, 20.328], [3.784, 1.561, 20.207], [5.278, 3.253, 20.585], [5.368, 6.649, 20.596], [7.651, 1.523, 18.666], [-0.037, 1.583, 18.506], [4.152, 5.023, 22.245], [-0.06, 5.077, 18.635], [9.401, 5.029, 22.244], [2.898, 8.522, 23.83], [8.7, 0.363, 15.487], [8.104, 7.024, 19.887], [9.405, 8.521, 22.245], [2.984, 6.299, 16.077], [2.894, 1.521, 23.827], [6.672, 1.524, 22.441], [4.24, 4.906, 16.752], [0.312, 10.271, 22.725], [5.562, 6.773, 22.729], [3.875, 8.517, 20.09], [9.481, 8.479, 20.153], [9.398, 1.528, 22.242], [1.427, 5.023, 22.44], [9.438, 10.275, 24.193], [9.436, 3.275, 24.195], [0.373, 3.578, 16.741], [9.44, 6.773, 24.2], [8.266, 5.218, 14.931], [0.584, 10.531, 16.442], [1.432, 6.604, 14.9], [1.202, 3.386, 18.701], [6.676, 5.024, 22.439], [10.354, 6.485, 13.462], [0.039, 3.3, 20.502], [5.362, 10.3, 16.971], [4.148, 1.522, 22.245], [6.999, 6.772, 24.258], [4.189, 10.274, 24.202], [2.854, 4.517, 18.196], [9.948, 1.936, 15.967], [8.143, 1.523, 23.826], [0.129, 10.316, 20.505], [4.189, 6.77, 24.198], [8.148, 8.522, 23.829], [1.432, 8.522, 22.439], [2.894, 5.02, 23.829], [6.996, 3.275, 24.256], [6.679, 8.521, 22.441], [5.558, 3.274, 22.728], [6.998, 10.271, 24.255], [6.496, 10.32, 18.864], [10.342, 8.866, 18.318], [5.56, 10.272, 22.73], [2.719, 10.305, 20.201], [5.522, 8.5, 15.016], [0.309, 3.273, 22.726], [5.291, 10.345, 20.591], [8.146, 5.023, 23.828], [1.423, 1.522, 22.438], [9.145, 1.494, 20.1], [0.311, 6.774, 22.729], [2.6, 1.594, 18.165], [9.202, 5.092, 20.196], [4.154, 8.528, 22.248], [4.186, 3.272, 24.197], [3.249, 3.262, 15.611], [9.206, 8.096, 13.104], [5.692, 4.961, 15.054], [9.59, 8.986, 16.365], [7.809, 6.76, 16.999], [5.56, 6.261, 11.552], [9.079, 2.88, 14.272], [9.258, 5.164, 16.948], [5.492, 8.489, 18.827], [6.455, 6.684, 18.759], [5.623, 3.212, 16.905], [1.114, 4.478, 14.312], [8.037, 3.257, 20.435], [1.738, 10.318, 14.448], [2.495, 6.636, 13.216], [4.245, 1.561, 16.756], [3.879, 8.48, 16.382], [2.884, 6.812, 20.051], [8.034, 8.301, 14.701], [9.629, 4.584, 13.284], [6.786, 10.127, 15.489], [1.31, 10.353, 18.614], [1.075, 8.562, 11.971], [7.818, 4.885, 18.58], [6.992, 3.327, 15.213], [7.723, 9.426, 17.258], [3.319, 7.558, 10.999], [3.306, 10.649, 15.658], [8.1, 10.038, 20.102], [6.688, 6.74, 15.36], [6.1, 1.494, 15.005], [10.342, 6.893, 16.196], [2.895, 8.957, 18.087], [2.866, 0.423, 12.834], [5.245, 6.791, 16.903], [-0.064, 9.142, 14.302]]}, "run_times": ["melt and quench of 2 cells with the learned potential PET-MAD, 64 runs (180 atoms): 3,702 to 5,894 s each on 4 vCPUs (AMD EPYC, Intel Xeon).", "r²SCAN relaxation, 128 runs (180 atoms): 91 to 1,520 s each on 16 vCPUs (AMD EPYC, Intel Xeon).", "HSE06 single point, 4 runs (180 atoms): 464 to 622 s each on 16 vCPUs (AMD EPYC)."]}